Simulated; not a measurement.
{"formula": "Mn4Cu2Ga3", "space_group": "P-6m2", "property": "magnetic ground state among collinear orders", "method": {"name": "r²SCAN", "program": "dft", "known_error": "On metals of V to Ni other than oxides and halides in our tests, it told rightly whether a magnet has a net moment or is an antiferromagnet in 82 of 96, made strong magnets' net moments 14% too large on average, and gave moments to 13 of 22 that have no magnetic order. Its competing phases and elements may have used any of our builds. Put on one zero, their energies agreed within 0.13 meV per atom in nine of ten, but about one magnetic run in fifty ended in another state."}, "notes": ["The moments are spins alone, and a site's is that within a sphere whose radius is about 0.4 of its atom's shortest bond.", "A label such as Mn1 counts that element's sites, in the structure's order.", "Plain r²SCAN's moments in the antiferromagnetic metals that we tested were about right where the measured ones are large, but 1 to 2 μB too high where those are about 2 μB or less. Plain r²SCAN also gives moments, small or large, to many metals that have no magnetic order.", "r²SCAN's large moments on Mn made several metals' volumes over 5% too large in our tests."], "caution": "Some of these results are doubtful; see the notes after them.", "structure": {"cell": {"a": 4.23, "c": 16.226}, "sites": [["Mn", "2g", 0, 0, 0.0837], ["Mn", "2g", 0, 0, 0.2487], ["Mn", "2g", 0, 0, 0.4178], ["Mn", "2h", "1/3", "2/3", 0.3325], ["Cu", "1c", "1/3", "2/3", 0], ["Cu", "1f", "2/3", "1/3", 0.5], ["Cu", "2i", "2/3", "1/3", 0.1716], ["Ga", "1d", "1/3", "2/3", 0.5], ["Ga", "1e", "2/3", "1/3", 0], ["Ga", "2h", "1/3", "2/3", 0.1655], ["Ga", "2i", "2/3", "1/3", 0.3361]], "relaxed_in": "r²SCAN", "starting_structure": "a calculated one from the Alexandria database"}, "values": {"magnetic_order": "antiferromagnetic", "kind_of_order_is_decided_in_this_method": true, "net_moment_μB_per_formula_unit": 0.0, "site_moments_μB": {"Mn1": [3.8, -3.8], "Mn2": [3.71, -3.71], "Mn3": [3.69, -3.69], "Mn4": [3.52, -3.52], "Ga2": [0.08, -0.08], "Ga4": [0.1, -0.1]}, "list_of_orders": [{"order": "the ground state's order (spins opposed in none of the Mn1–Mn1 pairs at 2.65 Å, all of the Mn1–Mn2 pairs at 2.73 Å, all of the Mn3–Mn3 pairs at 2.75 Å and none of the Mn2–Mn4 pairs at 2.76 Å)", "energy_meV_per_magnetic_atom": -34}, {"order": "spins opposed in none of the Mn1–Mn1 pairs at 2.65 Å, half of the Mn1–Mn2 pairs at 2.73 Å, all of the Mn3–Mn3 pairs at 2.75 Å and none of the Mn2–Mn4 pairs at 2.76 Å", "energy_meV_per_magnetic_atom": -24}, {"order": "spins opposed in all of the Mn1–Mn1 pairs at 2.65 Å, all of the Mn1–Mn2 pairs at 2.73 Å, all of the Mn3–Mn3 pairs at 2.75 Å and none of the Mn2–Mn4 pairs at 2.76 Å", "energy_meV_per_magnetic_atom": -22}, {"order": "parallel spins", "energy_meV_per_magnetic_atom": 0}]}, "ground_state": {"method": "r²SCAN", "program": "dft", "energy_above_hull_meV_per_atom": 39}, "notes_on_the_results": {"notes": ["By their coarse meshes of k-points, the list's energies can be several meV off.", "Spins are opposed in all of the Mn3–Mn3 pairs at 2.67 Å and in all of the Mn1–Mn2 pairs at 2.68 Å.", "This is the lowest state found from 54 collinear starts. The list's distances and energies, per Mn, are from rougher runs with fewer k-points, on the structure relaxed from parallel spins. With the two compared states relaxed and with the full k-points, this state lies 42 meV per Mn below parallel spins. The list leaves out further states, from −21 up."]}}